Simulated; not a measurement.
{"formula": "GaAsO4", "space_group": "P3_121", "property": "second-order optical susceptibility", "method": {"name": "r²SCAN perturbation theory to third order, for the electrons at low frequency with the ions held", "program": "The DFT code, with our own scripts for the figures over directions", "known_error": "In our tests on 17 crystals with gaps over 1.5 eV in r²SCAN, a main entry was typically 15% from the one measured with infrared light and at worst 3 times it, in NaNO₂, and small entries were far rougher."}, "notes": ["The response has local fields but no excitons, and keeps r²SCAN's own gap, which is about 4.1 eV on its k-mesh, though a mesh can miss the band edges.", "d is half of χ⁽²⁾, in Voigt's notation with x along a and z along c. Symmetry, and Kleinman's at low frequency, gives the entries that aren't listed, and all change sign in the inverted crystal.", "A powder's d is Kurtz and Perry's root mean square over orientations, which ignores phase matching. The largest d is a size, without its sign.", "Miller's ratio is the powder's d over the cube of the mean linear susceptibility.", "The remaining notes are on the crystal's structure and ground state.", "The gap in r²SCAN is typically 20 to 30% too narrow, by our tests."], "structure": {"cell": {"a": 4.999, "c": 11.439}, "sites": [["Ga", "3a", 0.451, 0, "1/3"], ["As", "3b", 0.4491, 0, "5/6"], ["O", "6c", 0.0801, 0.6825, 0.2836], ["O", "6c", 0.1014, 0.7044, 0.7949]], "relaxed_in": "r²SCAN", "starting_structure": "a measured one from the Crystallography Open Database"}, "values": {"powder_d_pm_per_V": 1.09, "largest_d_with_pump_and_harmonic_polarised_alike_pm_per_V": 1.58, "light_polarised_for_that_d": "along a", "d_pm_per_V": {"d11": 1.58}, "refractive_indices_for_light_polarised": {"across c": 1.698, "along c": 1.726}, "miller_ratio_pm_per_V": 0.155}, "ground_state": {"method": "r²SCAN", "program": "dft", "energy_above_hull_meV_per_atom": 0, "magnetic_order": "none"}, "run_times": {"this_property": ["r²SCAN DFPT Raman tensors and χ⁽²⁾ with their ground state (18 atoms, 32 k-points, 50-point k-mesh for the density and further k-points of its own for the field's response): 63 s on 16 vCPUs (AMD EPYC)."]}}